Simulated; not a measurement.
{"formula": "CuCd(SeO3)2", "space_group": "P2_1/c", "property": "the gap and the moments in a hybrid functional", "method": {"name": "a hybrid functional, starting from the crystal as relaxed in r²SCAN", "program": "dft", "settings": {"hybrid": "r2SCANh"}, "run_in": "r²SCANh", "as_run": ["The DFT code calculated the crystal as relaxed in r²SCAN, with no atom moved and in its magnetic order, in r²SCANh, which has 10% exact exchange at every range, with the rest of exchange and correlation from r²SCAN."], "in_general": "Bands and any moments are made self-consistent in the hybrid from the ground state's magnetic order, with atoms held and without spin–orbit coupling. The less a crystal screens, the more exact exchange it needs. In our tests against 125 nonmagnetic solids' measured gaps, HSE06 was mostly nearer where PBE0 gave under 5 eV, which averaged 0.5 too wide. PBE0 was nearer above. Beyond 6.5 eV both fell short. The DFT code gives the levels and the moments, and our own scripts find the band edges among them."}, "notes": ["The DFT code calculated the crystal as relaxed in r²SCAN, with no atom moved and in its magnetic order, in r²SCANh, which has 10% exact exchange at every range, with the rest of exchange and correlation from r²SCAN."], "structure": {"cell": {"a": 7.495, "b": 10.497, "c": 7.285, "beta": 93.77}, "sites": [["Cu", "4e", 0.1842, 0.0837, 0.4755], ["Cd", "4e", 0.241, 0.0466, 0.0173], ["Se", "4e", 0.0657, 0.7217, 0.7471], ["Se", "4e", 0.4437, 0.6044, 0.1962], ["O", "4e", 0.0417, 0.6244, 0.9314], ["O", "4e", 0.0422, 0.6135, 0.5718], ["O", "4e", 0.141, 0.2063, 0.2726], ["O", "4e", 0.2842, 0.0134, 0.7101], ["O", "4e", 0.3678, 0.012, 0.3315], ["O", "4e", 0.4797, 0.633, 0.4236]], "relaxed_in": "r²SCAN", "starting_structure": "a measured one from the Crystallography Open Database"}, "values": {"band_gap_by_r²SCANh_in_eV": 3.25}, "notes_on_the_results": {"notes": ["Band gap (r²SCANh): 3.25 eV, direct. That is in the zone of the magnetic cell, which is twice as large as the crystal's primitive cell and folds its bands. r²SCAN's own gap is 1.74 eV, and direct.", "Moments in r²SCANh: Cu 0.73 (0.68 before) μB, with a net moment of 0.00 μB per formula unit."]}, "run_times": {"this_calculation": ["r²SCANh single point with band energies (80 atoms, 4 k-points, bands at 1 k-point, spin-polarised): 2.9 min on 32 vCPUs (Intel Xeon)."]}}